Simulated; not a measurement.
{"formula": "Sc2Au2SnSi", "space_group": "Pm", "property": "Mössbauer parameters", "of": {"nucleus": "119Sn"}, "method": {"name": "r²SCAN", "program": "dft", "known_error": "In our tests its isomer shifts missed 27 measured ones by 0.12 mm/s on average, and its splittings were typically a quarter off, and too large for tin(II)."}, "notes": ["The parameters are for atoms at rest. Velocities are for the γ ray of 23.87 keV. The splitting has the sign of eQVzz, for the excited level's tabulated quadrupole moment Q of −132 mb (Stone, IAEA, INDC(NDS)-0833, 2021). A site's number counts its element's sites in the structure's order.", "The isomer shift is against CaSnO₃ or SnO₂, from the density at the nucleus by a straight line that is fitted to the measured shifts of 27 sites. How well it ranks similar crystals hasn't been tested.", "Spin–orbit coupling is left out, which can move the gradients at and beside Au and Sn. In our tests it moved some heavy elements' by next to nothing, and Bi's in Bi₂Se₃ by over half.", "Where the asymmetry is near 1, the signs and Vzz's axis say little.", "The remaining notes are on the crystal's structure and ground state.", "The ground state's band edges weren't searched for again with spin–orbit coupling, so its gap with that may be too wide. The ground state's two gaps alone don't show whether spin–orbit coupling has inverted the bands.", "In an intermetallic compound, boride, carbide or silicide of a transition metal, the gap in r²SCAN can be too wide as well as too narrow.", "With spin–orbit coupling a gap in r²SCAN is usually too narrow, unless the bands are inverted, so it needn't be nearer the real one than the gap without."], "structure": {"cell": {"a": 10.932, "b": 4.467, "c": 10.933, "beta": 109.47}, "sites": [["Sc", "1a", 0, 0, 0], ["Sc", "1a", 0.2444, 0, 0.7324], ["Sc", "1a", 0.4879, 0, 0.486], ["Sc", "1a", 0.7358, 0, 0.2387], ["Sc", "1b", 0.1175, 0.5, 0.3666], ["Sc", "1b", 0.3679, 0.5, 0.1181], ["Sc", "1b", 0.6248, 0.5, 0.8664], ["Sc", "1b", 0.8596, 0.5, 0.608], ["Au", "1a", 0.2472, 0, 0.4862], ["Au", "1a", 0.4885, 0, 0.2448], ["Au", "1a", 0.7554, 0, 0.0007], ["Au", "1a", 0.992, 0, 0.7398], ["Au", "1b", 0.1209, 0.5, 0.1261], ["Au", "1b", 0.37, 0.5, 0.8524], ["Au", "1b", 0.6053, 0.5, 0.6043], ["Au", "1b", 0.8552, 0.5, 0.353], ["Sn", "1a", 0.4938, 0, 0.9883], ["Sn", "1a", 0.7407, 0, 0.7393], ["Sn", "1a", 0.9891, 0, 0.4861], ["Sn", "1b", 0.1196, 0.5, 0.8662], ["Si", "1a", 0.2431, 0, 0.2424], ["Si", "1b", 0.3671, 0.5, 0.6111], ["Si", "1b", 0.6129, 0.5, 0.3628], ["Si", "1b", 0.8699, 0.5, 0.1174]], "relaxed_in": "r²SCAN", "starting_structure": "a calculated one from the Open Quantum Materials Database"}, "values": {"sites": {"Sn1": {"isomer_shift_mm_per_s": 1.65, "quadrupole_splitting_mm_per_s": -0.18, "Vzz_1e21_V_per_m2": 2.16, "asymmetry": 0.04, "Vzz_axis": "at 89° to its shortest bond (to Au)"}, "Sn2": {"isomer_shift_mm_per_s": 1.64, "quadrupole_splitting_mm_per_s": -0.26, "Vzz_1e21_V_per_m2": 2.76, "asymmetry": 0.86, "Vzz_axis": "at 64° to its shortest bond (to Au)"}, "Sn3": {"isomer_shift_mm_per_s": 1.64, "quadrupole_splitting_mm_per_s": -0.05, "Vzz_1e21_V_per_m2": 0.55, "asymmetry": 0.23, "Vzz_axis": "at 89° to its shortest bond (to Au)"}, "Sn4": {"isomer_shift_mm_per_s": 1.63, "quadrupole_splitting_mm_per_s": 0.19, "Vzz_1e21_V_per_m2": -1.97, "asymmetry": 0.96, "Vzz_axis": "along b"}}, "mean_isomer_shift_mm_per_s": 1.64}, "ground_state": {"method": "r²SCAN", "program": "dft", "energy_above_hull_meV_per_atom": 50, "magnetic_order": "none"}, "notes_on_the_results": {"notes": ["By Löwdin's projections, Sn1's valence shell holds 1.49 s and 3.40 p electrons, of which the p orbital along the axis of Vzz holds 1.12 electrons, and the two across it 1.14 each on average; Sn2's valence shell holds 1.49 s and 3.40 p electrons, of which the p orbital along the axis of Vzz holds 1.12 electrons, and the two across it 1.14 each on average; Sn4's valence shell holds 1.50 s and 3.39 p electrons, of which the p orbital along the axis of Vzz holds 1.14 electrons, and the two across it 1.13 each on average. These counts move charge from anions to cations, so they compare only between sites with like neighbours, and to about 0.03 electron. In our tests an imbalance of under 0.2 electron followed the gradient poorly. In a few test crystals an s electron was worth about +3.6 mm/s of shift, and a p electron −0.4."]}, "run_times": {"this_property": ["r²SCAN single point with electric field gradients (24 atoms, 84 k-points): 30 s on 16 vCPUs (Intel Xeon).", "r²SCAN single point (24 atoms, 84 k-points): 72 s on 16 vCPUs (Intel Xeon).", "Together these used 27 vCPU-minutes."]}}